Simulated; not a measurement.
{"title": "Co-reactant's ligand exchange, on α-cristobalite SiO₂(101) with 4.9 single silanols per nm²: first Hf(OMe)₄ monomer binds at O–H and loses OMe as MeOH; and in this step H₂S replaces the grafted group's OMe with SH, releasing MeOH", "sort": "co-reactant's ligand exchange", "process": "Steps of this sort occur in a co-reactant's half-cycle of atomic layer deposition. These molecules and this surface are one of many combinations that were calculated for comparison, and need not be a working process.", "equation": "O–Hf(OMe)₃* + H₂S → O–Hf(OMe)₂(SH)* + MeOH", "notation": "A star marks what is bound to the surface. The atoms before a grafted atom count the surface's hydrogens that its ligands have taken, and it may be bonded to more. OMe is methoxo.", "surface": "α-cristobalite SiO₂(101) with 4.9 single silanols per nm², carrying the product of O–H* + Hf(OMe)₄ → O–Hf(OMe)₃* + MeOH. Its Hf atom is bonded to one O and one OH of the face's own", "molecules": ["Hf(OMe)₄, tetramethoxohafnium", "H₂S, hydrogen sulfide", "MeOH, methanol"], "series": [{"series": "on α-cristobalite SiO₂(101) with 4.9 single silanols per nm²: first M(OMe)₄ binds at O–H and loses OMe as MeOH; and in this step H₂S replaces the grafted group's OMe with SH, releasing MeOH", "what_changes": "the central atom M", "here": "Hf"}, {"series": "on α-cristobalite SiO₂(101) with 4.9 single silanols per nm²: first HfL₄ binds at O–H and loses L as HL; and in this step H₂S replaces the grafted group's L with SH, releasing HL", "what_changes": "the ligand L", "here": "OMe"}, {"series": "on α-cristobalite SiO₂(101) with 4.9 single silanols per nm²: first Hf(OMe)₄ monomer binds at O–H and loses OMe as MeOH; and in this step HY replaces the grafted group's OMe with Y, releasing MeOH", "what_changes": "the molecule HY", "here": "H₂S"}], "method": {"slab": "The slab was cut from the bulk crystal, with two sheets of tetrahedra. Its lowest layers are held at the bulk's places, and their cut bonds are capped with H. Its top was annealed with the learned potential PET-MAD-S 1.6, and r²SCAN+rVV10 then chose among several forms. The cell has r²SCAN+rVV10's own lattice constants. For this record DFT relaxed all but the 40 held atoms of the slab's 127 (HfSi₃₂C₃H₂₄O₆₇), in a periodic cell of 12.86 by 12.86 Å at 99° (1.63 nm²) that is 25 Å high.", "dft": "Plane-wave PAW DFT in our DFT code, with a cutoff of 540 eV (around which the plane waves fade out), the Γ point alone, Gaussian smearing of 0.01 eV and a dipole correction. Each gas is one molecule in a box, at the same cutoff. Structures were converged on r²SCAN+rVV10's own forces, to 0.03 eV/Å unless a doubt says otherwise, by our optimiser, in which a learned potential only chooses the next point. Each energy is then a single point with a search for lower electronic states, magnetic ones included. The values in HSE06-D3(BJ), rev-vdW-DF2, RPBE and ωB97M-V are such single points on r²SCAN+rVV10's structures, and not those methods' own minima or saddles. RPBE has no dispersion term, so can put a state that dispersion binds, as it does a large adsorbed molecule, far too high.", "search": "Paths were searched with the potential PET-MAD (PET-MAD-S 1.6, learned from r²SCAN without spin), with D3(BJ) added. From 9 choices of reacting atoms it relaxed 222 poses with the bonds half made, tried to climb from 32 of them to saddles, and drove the bonds from 20 other starts, and found 46 paths, repeats included. The choices were of these sorts: at the grafted Hf, with the molecule's hydrogen going straight to the OMe; at the grafted Hf, with the molecule's proton passed on by an OH bonded to one Si; at the grafted Hf, with the molecule's proton passed on by an OH bonded to one Hf and one Si. A second learned potential made 180 further searches for saddles and relaxed 200 poses of the adsorbed gas. The path that is given began as the second potential's proposal. 9 of the lowest paths were then tried in DFT. The record gives one that runs downhill from the gas if there is one, and otherwise the lowest, preferring those without side reactions. Each saddle has a negative curvature in DFT, and was followed down on both sides. A lower path, or another reaction altogether, may exist. Any barrier between the gas and the path's start wasn't searched for in DFT.", "zero_point_terms": "They are harmonic, from the vibrations of 14 atoms at and around the reacting bonds, with all the others held. Each is for r²SCAN+rVV10's own states, and needn't suit a method whose value is between others.", "warnings": "The optimiser's points go through the program's interface for dynamics, which can warn of a trajectory's energy whenever the search jumps to an unrelated structure. A real change of electronic state at a given structure shows against its single point, and is then listed as a doubt."}, "known_errors": ["This sort of step missed our check against measurements. Against 4 measured apparent activation energies, of silanes with silica's OH and of water with Al–CH₃, with zero-point terms added, r²SCAN+rVV10 was off by 0.27 eV on average (31% of their mean size), and too low in 2. On the same structures the error was 0.26 eV (30%) in HSE06-D3(BJ), 0.28 eV (33%) in rev-vdW-DF2, 0.48 eV (56%) in RPBE. Of 5 differences over 0.3 eV between those cases, r²SCAN+rVV10 had the right sign in 3, and was off by 0.45 eV (55%) on average. One reference was measured in supercritical CO₂, and one is our slope through two measured rates. No barrier of a metal precursor, or on a nitride, was checked. As a rough test of energies, one molecule's ligand exchanges in r²SCAN+rVV10 released this share of a whole cycle's measured heat, which includes the film's condensation: 72% for Al₂O₃.", "In 97 random steps of this kind, searched with one potential, a second search with twice the tries found a path more than 0.1 eV lower, or one with no barrier, in 16, where barriers averaged 0.9 eV. Three slower ones hadn't ended, and neither search can find a mechanism that wasn't among its routes.", "On our structures, mostly of non-metals, VASP's single points repeated 133 of r²SCAN+rVV10's barriers to 0.008 eV on average (1% of their mean size), and 159 reaction energies to 0.012 eV (1%). A finer k-mesh moved such values by under 0.01 eV on average (under 1%), and by 0.17 eV at most.", "Energies are electronic ones, extrapolated to no smearing, with no zero-point, thermal or entropy terms and no spin–orbit coupling. They hold for this slab and coverage, and the slab's size wasn't varied for this case."], "reacting_bonds": {"site_and_mechanism": "at the grafted Hf, with the molecule's hydrogen going straight to the OMe", "bonds_to_form": ["H129–O124", "Hf112–S128"], "bonds_to_break": ["S128–H129"], "bonds_free_to_break_or_stay": ["Hf112–O124"]}, "outcome": "One saddle was found on the path. The path's largest rise is from the path's end to the products apart.", "values": [{"quantity": "barrier", "definition": "The energy of the saddle less that of the path's start.", "eV": {"r²SCAN+rVV10": 0.21, "HSE06-D3(BJ)": 0.22, "rev-vdW-DF2": 0.19, "RPBE": 0.17, "ωB97M-V": 0.36}, "agreement": "The slab's 4 methods with dispersion span 0.17 eV, or 81% of r²SCAN+rVV10's value.", "zero_point_term_to_add_eV": {"r²SCAN+rVV10": -0.05}}, {"quantity": "saddle's energy from the gas", "definition": "The energy of the saddle less that of the reactants apart. It's negative where the saddle lies below the gas's level.", "eV": {"r²SCAN+rVV10": -0.27, "HSE06-D3(BJ)": -0.19, "rev-vdW-DF2": -0.2, "RPBE": 0.33, "ωB97M-V": -0.09}, "agreement": "The slab's 4 methods with dispersion agree on the sign, and span 0.18 eV, or 67% of r²SCAN+rVV10's value. RPBE, without dispersion, has the opposite sign to r²SCAN+rVV10.", "zero_point_term_to_add_eV": {"r²SCAN+rVV10": 0.01}}, {"quantity": "reverse barrier", "definition": "The energy of the saddle less that of the path's end.", "eV": {"r²SCAN+rVV10": 0.32, "HSE06-D3(BJ)": 0.41, "rev-vdW-DF2": 0.28, "RPBE": 0.36, "ωB97M-V": 0.5}, "agreement": "The slab's 4 methods with dispersion span 0.22 eV, or 69% of r²SCAN+rVV10's value.", "zero_point_term_to_add_eV": {"r²SCAN+rVV10": -0.13}}, {"quantity": "largest rise", "definition": "Each method's own largest rise from one state to a later one, between the reactants and the products, among the states that it calculated. In r²SCAN+rVV10 it's from the path's end to the products apart.", "eV": {"r²SCAN+rVV10": 0.89, "HSE06-D3(BJ)": 0.79, "rev-vdW-DF2": 0.79, "RPBE": 0.33, "ωB97M-V": 0.88}, "agreement": "The slab's 4 methods with dispersion span 0.10 eV, or 11% of r²SCAN+rVV10's value.", "zero_point_term_to_add_eV": {"r²SCAN+rVV10": -0.05}}, {"quantity": "adsorption energy", "definition": "The energy of the path's start less that of the reactants apart. It's negative where the gas binds, before it reacts. Only places near the reacting sites were searched.", "eV": {"r²SCAN+rVV10": -0.48, "HSE06-D3(BJ)": -0.41, "rev-vdW-DF2": -0.39, "RPBE": 0.16, "ωB97M-V": -0.45}, "agreement": "The slab's 4 methods with dispersion agree on the sign, and span 0.09 eV, or 19% of r²SCAN+rVV10's value. RPBE, without dispersion, has the opposite sign to r²SCAN+rVV10.", "zero_point_term_to_add_eV": {"r²SCAN+rVV10": 0.06}}, {"quantity": "reaction energy", "definition": "The energy of the products apart less that of the reactants apart. It's negative where the step releases energy. The surface after was relaxed from this path's end, and may not be in its lowest form.", "eV": {"r²SCAN+rVV10": 0.3, "HSE06-D3(BJ)": 0.19, "rev-vdW-DF2": 0.31, "RPBE": 0.2, "ωB97M-V": 0.29}, "agreement": "The slab's 4 methods with dispersion agree on the sign, and span 0.12 eV, or 40% of r²SCAN+rVV10's value. RPBE, without dispersion, has the same sign as r²SCAN+rVV10.", "zero_point_term_to_add_eV": {"r²SCAN+rVV10": 0.09}}, {"quantity": "reaction energy before anything leaves", "definition": "The energy of the path's end less that of the reactants apart.", "eV": {"r²SCAN+rVV10": -0.59, "HSE06-D3(BJ)": -0.6, "rev-vdW-DF2": -0.48, "RPBE": -0.03, "ωB97M-V": -0.59}, "agreement": "The slab's 4 methods with dispersion agree on the sign, and span 0.12 eV, or 20% of r²SCAN+rVV10's value.", "zero_point_term_to_add_eV": {"r²SCAN+rVV10": 0.15}}, {"quantity": "desorption energy of what leaves", "definition": "The energy of the products apart less that of the path's end. It includes the surface's relaxation afterwards, and no barrier to it was searched for.", "eV": {"r²SCAN+rVV10": 0.89, "HSE06-D3(BJ)": 0.79, "rev-vdW-DF2": 0.79, "RPBE": 0.23, "ωB97M-V": 0.88}, "agreement": "The slab's 4 methods with dispersion agree on the sign, and span 0.10 eV, or 11% of r²SCAN+rVV10's value. RPBE, without dispersion, has the same sign as r²SCAN+rVV10.", "zero_point_term_to_add_eV": {"r²SCAN+rVV10": -0.05}}], "rate_constants": {"about": "log₁₀ of rates in s⁻¹ over one saddle at one site, by harmonic transition-state theory. Each takes its method's energies, and r²SCAN+rVV10's quantum vibrations of the atoms that the zero-point terms cover, with those under 50 cm⁻¹ raised to that. The spread is that of the methods with dispersion. It isn't the whole error, since tunnelling, other paths, anharmonic motion and the other atoms' entropy are left out. None is given where a barrier is too low for the theory, or from a molecule that the method binds by under 3kT. They haven't been checked against measurements, and aren't rates of growth or etching.", "tables": [{"of": "From the gas over the saddle. It's for a free site and an ideal gas at 1 Torr, and holds while adsorbed molecules mostly desorb again. None is given where they would mostly fill the site. The products lie above this saddle, so the whole step can be far slower.", "rates": [{"celsius": 100, "log10_per_second": {"r²SCAN+rVV10": null, "HSE06-D3(BJ)": 4.2, "rev-vdW-DF2": 4.3, "RPBE": -2.8, "ωB97M-V": 2.8}}, {"celsius": 200, "log10_per_second": {"r²SCAN+rVV10": 4.5, "HSE06-D3(BJ)": 3.7, "rev-vdW-DF2": 3.7, "RPBE": -1.8, "ωB97M-V": 2.6}, "spread_in_decades": 1.9}, {"celsius": 300, "log10_per_second": {"r²SCAN+rVV10": 4.1, "HSE06-D3(BJ)": 3.4, "rev-vdW-DF2": 3.4, "RPBE": -1.2, "ωB97M-V": 2.5}, "spread_in_decades": 1.6}, {"celsius": 400, "log10_per_second": {"r²SCAN+rVV10": 3.8, "HSE06-D3(BJ)": 3.2, "rev-vdW-DF2": 3.2, "RPBE": -0.7, "ωB97M-V": 2.4}, "spread_in_decades": 1.4}]}, {"of": "From the path's start over the saddle. The molecule can desorb instead, so this doesn't rank gases by how readily they react. The products lie above this saddle, so the whole step can be far slower.", "rates": [{"celsius": 100, "log10_per_second": {"r²SCAN+rVV10": 9.5, "HSE06-D3(BJ)": 9.3, "rev-vdW-DF2": 9.7, "RPBE": null, "ωB97M-V": 7.5}, "spread_in_decades": 2.2}, {"celsius": 200, "log10_per_second": {"r²SCAN+rVV10": 9.9, "HSE06-D3(BJ)": 9.8, "rev-vdW-DF2": 10.1, "RPBE": null, "ωB97M-V": 8.3}, "spread_in_decades": 1.8}, {"celsius": 300, "log10_per_second": {"r²SCAN+rVV10": 10.2, "HSE06-D3(BJ)": 10.1, "rev-vdW-DF2": 10.4, "RPBE": null, "ωB97M-V": 8.9}, "spread_in_decades": 1.5}, {"celsius": 400, "log10_per_second": {"r²SCAN+rVV10": 10.4, "HSE06-D3(BJ)": 10.3, "rev-vdW-DF2": 10.5, "RPBE": null, "ωB97M-V": 9.3}, "spread_in_decades": 1.2}]}, {"of": "Backwards from the path's end over the saddle. The molecule can desorb instead, so this doesn't rank gases by how readily they react.", "rates": [{"celsius": 100, "log10_per_second": {"r²SCAN+rVV10": 9.7, "HSE06-D3(BJ)": 8.5, "rev-vdW-DF2": 10.2, "RPBE": 9.2, "ωB97M-V": 7.3}, "spread_in_decades": 2.9}, {"celsius": 200, "log10_per_second": {"r²SCAN+rVV10": 10.2, "HSE06-D3(BJ)": 9.3, "rev-vdW-DF2": 10.6, "RPBE": 9.8, "ωB97M-V": 8.3}, "spread_in_decades": 2.3}, {"celsius": 300, "log10_per_second": {"r²SCAN+rVV10": 10.6, "HSE06-D3(BJ)": 9.8, "rev-vdW-DF2": 10.9, "RPBE": 10.3, "ωB97M-V": 9.0}, "spread_in_decades": 1.9}, {"celsius": 400, "log10_per_second": {"r²SCAN+rVV10": 10.8, "HSE06-D3(BJ)": 10.1, "rev-vdW-DF2": 11.1, "RPBE": 10.6, "ωB97M-V": 9.5}, "spread_in_decades": 1.6}]}]}, "notes": ["A separate search over sites and conformers found no product of this equation alone that lies more than 0.05 eV below this path's."], "states": {"about": "All of these are r²SCAN+rVV10's, unless a key names another method. An atom's number is its place in the cell, and a bonded neighbour is any atom within about 1.3 times the sum of the covalent radii, which at a saddle can be a mere contact. Energies count from the surface before the step, with any arriving gas far away. An imaginary wavenumber is from DFT's curvature along a direction that the optimiser's model gave, so its size is a lower limit. Stiff vibrations are the harmonic ones above 1300 cm⁻¹, of the atoms around the reacting bonds alone. A slab's gap and edges are those of the whole thin slab at its k-points, surface states and underside included, so they aren't the material's own. Where a molecule has no bound empty level, its LUMO is a state of its box. The dipole is the whole cell's, and is positive where its positive end is on top.", "in_order": [{"state": "the surface before the step", "is": "a minimum", "lengths_Å": {"Hf112–O124": 2.02}, "stiff_vibrations_per_cm": [1476, 1495, 1498, 2995, 3062, 3070, 3721], "bonded_neighbours_Å": {"Hf112": "O119 1.90, O98 1.95, O114 1.98, O124 2.02, O105 2.35", "O124": "C123 1.42, Hf112 2.02"}, "bader_charges_e": {"Hf112": 2.68, "O124": -1.25}, "gap_eV": {"r²SCAN+rVV10": 5.55, "HSE06-D3(BJ)": 6.51}, "band_edges_from_the_vacuum_eV": {"r²SCAN+rVV10": {"highest_filled": -6.65, "lowest_empty": -1.1}, "HSE06-D3(BJ)": {"highest_filled": -7.47, "lowest_empty": -0.96}}, "dipole_e_Å": 0.39}, {"state": "the arriving gas", "is": "a molecule of H₂S", "lengths_Å": {"S128–H129": 1.34}, "stiff_vibrations_per_cm": [2703, 2716], "bonded_neighbours_Å": {"S128": "H130 1.34, H129 1.34", "H129": "S128 1.34"}, "bader_charges_e": {"S128": 0.05, "H129": -0.03}, "homo_lumo_gap_eV": {"r²SCAN+rVV10": 6.17, "HSE06-D3(BJ)": 6.44}}, {"state": "the path's start", "is": "a minimum", "energy_eV": -0.48, "lengths_Å": {"H129–O124": 2.83, "Hf112–S128": 2.93, "S128–H129": 1.34, "Hf112–O124": 2.05}, "bonded_neighbours_Å": {"Hf112": "O119 1.91, O98 1.96, O114 1.99, O124 2.05, O105 2.39, S128 2.93", "O124": "C123 1.43, Hf112 2.05", "S128": "H130 1.34, H129 1.34, Hf112 2.93", "H129": "S128 1.34"}, "bader_charges_e": {"Hf112": 2.67, "O124": -1.24, "S128": 0.02, "H129": 0.02, "sum over the atoms from the gas": 0.07}, "gap_eV": {"r²SCAN+rVV10": 5.33, "HSE06-D3(BJ)": 6.26}, "dipole_e_Å": 0.6}, {"state": "the saddle", "is": "a saddle", "energy_eV": -0.27, "lengths_Å": {"H129–O124": 1.36, "Hf112–S128": 2.81, "S128–H129": 1.54, "Hf112–O124": 2.18}, "angles_deg": {"S128–H129–O124": 152, "Hf112–O124–H129": 82, "H129–S128–Hf112": 59, "O124–Hf112–S128": 67}, "imaginary_wavenumber_per_cm": 519, "bonded_neighbours_Å": {"Hf112": "O119 1.89, O114 1.96, O98 1.97, O124 2.18, O105 2.39, S128 2.81", "O124": "C123 1.43, Hf112 2.18", "S128": "H130 1.34, H129 1.54, Hf112 2.81", "H129": "S128 1.54"}, "bader_charges_e": {"Hf112": 2.67, "O124": -1.2, "S128": -0.39, "H129": 0.36}, "gap_eV": {"r²SCAN+rVV10": 5.64, "HSE06-D3(BJ)": 6.49}, "dipole_e_Å": 0.35}, {"state": "the path's end", "is": "a minimum", "energy_eV": -0.59, "lengths_Å": {"H129–O124": 0.99, "Hf112–S128": 2.61, "S128–H129": 2.25, "Hf112–O124": 2.35}, "bonded_neighbours_Å": {"Hf112": "O119 1.89, O114 1.96, O98 1.99, O124 2.35, O105 2.41, S128 2.61", "O124": "H129 0.99, C123 1.45, Hf112 2.35", "S128": "H130 1.34, Hf112 2.61", "H129": "O124 0.99"}, "bader_charges_e": {"Hf112": 2.65, "O124": -1.2, "S128": -0.62, "H129": 0.6}, "gap_eV": {"r²SCAN+rVV10": 5.03, "HSE06-D3(BJ)": 5.71}, "dipole_e_Å": 0.25}, {"state": "the surface after the step", "is": "a minimum", "lengths_Å": {"Hf112–S128": 2.51}, "stiff_vibrations_per_cm": [2699, 3657], "bonded_neighbours_Å": {"Hf112": "O119 1.88, O98 1.95, O114 1.96, O105 2.41, S128 2.51", "S128": "H130 1.34, Hf112 2.51"}, "bader_charges_e": {"Hf112": 2.6, "S128": -0.61}, "gap_eV": {"r²SCAN+rVV10": 5.25, "HSE06-D3(BJ)": 5.95}, "band_edges_from_the_vacuum_eV": {"r²SCAN+rVV10": {"highest_filled": -6.62, "lowest_empty": -1.36}, "HSE06-D3(BJ)": {"highest_filled": -7.16, "lowest_empty": -1.21}}, "dipole_e_Å": 0.15}, {"state": "the leaving gas", "is": "a molecule of CH₄O", "lengths_Å": {"H129–O124": 0.96}, "stiff_vibrations_per_cm": [1377, 1475, 1494, 1508, 2988, 3038, 3114, 3830], "bonded_neighbours_Å": {"O124": "H129 0.96, C123 1.42", "H129": "O124 0.96"}, "bader_charges_e": {"O124": -1.11, "H129": 0.56}, "homo_lumo_gap_eV": {"r²SCAN+rVV10": 6.42, "HSE06-D3(BJ)": 7.07}}]}, "structures": {"about": "Positions in Å of the reacting groups and the atoms that hold them, with the vacuum along +z. The slab is periodic in its plane, so two bonded atoms may be printed a cell apart. The minima and saddles are r²SCAN+rVV10's.", "the path's start": "O98 1.47 11.25 13.80; O105 4.76 11.46 14.14; Hf112 2.69 11.37 15.34; O114 3.01 13.33 15.35; O119 1.42 11.16 16.75; C123 2.50 8.39 15.68; O124 3.38 9.43 15.27; H125 2.44 8.33 16.77; H126 1.49 8.53 15.29; H127 2.87 7.43 15.30; S128 4.66 11.48 17.50; H129 5.25 10.31 17.21; H130 3.77 10.89 18.32", "the saddle": "O98 1.56 11.24 13.81; O105 4.74 11.53 14.15; Hf112 2.69 11.48 15.40; O114 2.98 13.43 15.39; O119 1.39 11.26 16.75; C123 2.45 8.39 15.74; O124 3.38 9.42 15.38; H125 2.21 8.46 16.81; H126 1.53 8.50 15.17; H127 2.88 7.41 15.53; S128 4.72 11.00 17.28; H129 4.16 9.87 16.40; H130 3.83 10.75 18.25", "the path's end": "O98 1.70 11.22 13.83; O105 4.74 11.68 14.22; Hf112 2.70 11.62 15.50; O114 2.85 13.57 15.44; O119 1.30 11.37 16.75; C123 2.08 8.36 15.59; O124 3.16 9.32 15.42; H125 1.67 8.44 16.59; H126 1.32 8.60 14.85; H127 2.47 7.35 15.41; S128 4.64 11.16 17.19; H129 3.74 9.34 16.22; H130 3.87 11.26 18.28"}, "run_times": ["search for the lowest product with the learned potential PET-MAD and D3(BJ), 2 runs (130 to 133 atoms): 458 to 799 s each on 16 vCPUs (AMD EPYC, Intel Xeon).", "first guesses at the step's saddles with the learned potential PET-MAD and D3(BJ), 2 runs (130 to 133 atoms): 317 to 656 s each on 16 vCPUs (AMD EPYC, Intel Xeon).", "relaxations with a learned potential, and not DFT, 3 runs (124 to 130 atoms): 29 to 53 s each on one shared H100.", "checks of the proposed structures with the learned potential PET-MAD and D3(BJ), 3 runs (130 to 133 atoms): 43 to 406 s each on 8 vCPUs (AMD EPYC).", "r²SCAN+rVV10 relaxation in our DFT code, with the learned potential PET-MAD choosing the steps, 17 runs (112 to 130 atoms): 32 to 334 s each on 16 vCPUs (AMD EPYC, AMD EPYC 9755, Intel Xeon).", "r²SCAN+rVV10 single point in our DFT code, with a search for lower electronic states, 20 runs (112 to 130 atoms): 43 to 312 s each on 16 vCPUs (AMD EPYC, AMD EPYC 9755, Intel Xeon).", "r²SCAN+rVV10 relaxation of a molecule in our DFT code, with the learned potential PET-MAD choosing the steps (21 atoms): 103 s on 16 vCPUs (AMD EPYC).", "r²SCAN+rVV10 single point of a molecule in our DFT code, with a search for lower electronic states (21 atoms): 54 s on 16 vCPUs (AMD EPYC).", "search for the step's paths with the learned potential PET-MAD and D3(BJ) (130 atoms): 2,935 s on 16 vCPUs (Intel Xeon).", "searches for saddles and their ends with a learned potential, and not DFT, 3 runs (130 atoms): 32 to 335 s each on one shared H100.", "turning groups about their bonds, with no energies: 4 s on 4 vCPUs (AMD EPYC).", "r²SCAN+rVV10 relaxation of a molecule in our DFT code, with the learned potential PET-MAD choosing the steps, 3 runs (3 to 6 atoms): 14 to 71 s each on 8 vCPUs (AMD EPYC, Intel Xeon).", "r²SCAN+rVV10 single point of a molecule in our DFT code, with a search for lower electronic states, 3 runs (3 to 6 atoms): 18 to 72 s each on 8 vCPUs (AMD EPYC, Intel Xeon).", "r²SCAN+rVV10 search for saddles and their ends in our DFT code, with the learned potential PET-MAD choosing the steps (130 atoms): 2,670 s on 16 vCPUs (AMD EPYC 9755).", "rev-vdW-DF2 single point of a molecule in our DFT code, with a search for lower electronic states, 2 runs (3 to 6 atoms): 12 to 41 s each on 8 vCPUs (AMD EPYC, Intel Xeon).", "RPBE single point of a molecule in our DFT code, with a search for lower electronic states, 2 runs (3 to 6 atoms): 6 to 22 s each on 8 vCPUs (AMD EPYC, Intel Xeon).", "HSE06-D3(BJ) single point of a molecule in our DFT code, with a search for lower electronic states, 2 runs (3 to 6 atoms): 11 to 74 s each on 8 vCPUs (AMD EPYC, Intel Xeon).", "ωB97M-V single point of a molecule in our DFT code, with a search for lower electronic states, 2 runs (3 to 6 atoms): 30 to 138 s each on 8 vCPUs (AMD EPYC, Intel Xeon).", "rev-vdW-DF2 single point in our DFT code, with a search for lower electronic states (127 atoms): 81 s on 16 vCPUs (Intel Xeon).", "RPBE single point in our DFT code, with a search for lower electronic states (127 atoms): 50 s on 16 vCPUs (AMD EPYC).", "HSE06-D3(BJ) single point in our DFT code, with a search for lower electronic states (127 atoms): 12 s on one H200.", "ωB97M-V single point in our DFT code, with a search for lower electronic states (127 atoms): 28 s on one H200.", "rev-vdW-DF2 single points on 4 structures in our DFT code, with a search for lower electronic states (130 atoms): 611 s on 16 vCPUs (Intel Xeon).", "RPBE single points on 4 structures in our DFT code, with a search for lower electronic states (130 atoms): 191 s on 16 vCPUs (Intel Xeon).", "HSE06-D3(BJ) single points on 4 structures in our DFT code, with a search for lower electronic states (130 atoms): 831 s on 16 vCPUs (AMD EPYC).", "ωB97M-V single points on 4 structures in our DFT code, with a search for lower electronic states (130 atoms): 6,686 s on 16 vCPUs (Intel Xeon).", "r²SCAN+rVV10 force constants by finite differences in our DFT code, 5 runs (124 to 130 atoms): 839 to 1,784 s each on 16 vCPUs (AMD EPYC, Intel Xeon).", "r²SCAN+rVV10 force constants by finite differences in our DFT code, 2 runs (3 to 6 atoms): 31 to 201 s each on 8 vCPUs (AMD EPYC, Intel Xeon)."]}